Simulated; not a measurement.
{"formula": "ZrIr7", "space_group": "Fm-3m", "property": "orbital make-up of the electronic states", "method": {"name": "r²SCAN, with Löwdin's projections of the states", "program": "our DFT code", "known_error": "In our tests on 61 crystals, our DFT code and VASP agreed within 0.05 eV on a centre and 1 point on a share nine times in ten, but another choice of orbitals often changes a share by 10 to 60% of itself, and typically moves a centre by 0.1 eV, or by 0.3 for an early metal's d and 0.7 for a metal's p."}, "notes": ["Our DFT code projects the states on free atoms' orbitals, made orthogonal by Löwdin's method, and our own script averages over energy, so counts and shares are approximate.", "A shell's centre is the mean energy of the middle 80% of its filled states, over all its element's atoms, and its marks are the means around their 10% and 90% points. Its count includes its share of the bonds, so a formally empty shell has one too.", "Energies are from the Fermi level, and states are counted down to −12 eV, or −17 for Zr 4d. A shell may have gaps between its marks, so its centre is a mean and needn't be a level. Weight in a distant band can pull a mark far out, and the centre too.", "Densities of states are of both spins, and are converged to about 5%, except beside narrow peaks and in dips. Those at the Fermi level are averaged over about 0.1 eV, so beside a steep edge they take in its tail.", "The rest of the states lies in shells that aren't named, such as most elements' outer s, or in no orbital, as between the atoms. Most metals' empty p shells aren't projected on, so their neighbours' counts and shares take in part of that weight.", "These states are calculated without spin–orbit coupling, which would split Ir 5d."], "structure": {"cell": {"a": 7.796}, "sites": [["Zr", "4a", 0, 0, 0], ["Ir", "4b", 0.5, 0.5, 0.5], ["Ir", "24d", 0, 0.25, 0.25]], "relaxed_in": "r²SCAN", "starting_structure": "a calculated one from the Alexandria database"}, "values": {"filled_shells": {"Zr 4d": {"electrons_per_atom": 3.1, "centre_eV": -3.94, "lower_mark_eV": -6.7, "upper_mark_eV": -1.0}, "Ir 5d": {"electrons_per_atom": 7.9, "centre_eV": -3.64, "lower_mark_eV": -6.4, "upper_mark_eV": -1.0}}, "states_at_the_fermi_level_per_eV_per_atom": 0.6, "mean_states_per_eV_per_atom_in_ranges_from_the_fermi_level": {"−1.5 to 0 eV": 0.85, "−0.3 to 0 eV": 0.62, "0 to 0.3 eV": 0.7, "0 to 1.5 eV": 0.79}, "shares_at_the_fermi_level_percent": {"Ir 5d": 88, "Zr 4d": 4, "the rest": 8}, "states_at_the_fermi_level_per_eV_per_atom_of_its_element": {"Zr 4d": 0.21, "Ir 5d": 0.61}}, "ground_state": {"method": "r²SCAN", "program": "our DFT code", "energy_above_hull_meV_per_atom": 13, "magnetic_order": "none"}, "notes_on_the_results": {"notes": ["Within 1.5 eV of the Fermi level the density of states, per eV and atom and averaged over about 0.1 eV, is highest (1.20) at −1.40 eV. Within 1.5 eV of the Fermi level it is lowest (0.53) at +1.40 eV."]}, "run_times": {"this_property": ["Our DFT code, r²SCAN single point with density of states (8 atoms, 8×8×8 k-mesh, 15×15×15 k-mesh for the density of states): 27 s on 4 vCPUs (AMD EPYC)."]}}